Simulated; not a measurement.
{"material": "amorphous Fe₅₅P₁₉Co₁₈B₈", "nominal_atomic_percent": {"B": 8.0, "Co": 18.0, "Fe": 55.0, "P": 19.0}, "how_its_cells_were_made": "The learned potential PET-OMat-S 1.0 cooled 4 melts of about 100 atoms (starting temperature 2400 to 2800 K) at 67 to 77 K/ps, with its pressure corrected to DFT's, to 45% of their starting temperature, and then to 300 K in a few ps. VASP, in r²SCAN at one k-point, with collinear spin from a ferromagnetic start, then relaxed each glass's atoms and volume at 0 K. So fast a quench leaves more disorder than a real glass has, and the composition may really crystallise or unmix.", "cell": "Number 1 of 4. One cell's values scatter about the glass's.", "atoms_in_the_cell": {"B": 8, "Co": 18, "Fe": 54, "P": 18}, "structure": {"method": "A learned potential's quench, relaxed in r²SCAN by VASP.", "cubic_cell_side_angstrom": 10.297, "positions_angstrom": {"B": [[7.37, 4.61, 10.08], [3.08, 4.04, 1.28], [5.96, 6.38, 2.36], [9.42, 1.11, 6.12], [0.77, 1.6, 6.43], [6.43, 1.17, 1.95], [0.46, 2.15, 2.14], [4.57, 5.4, 5.06]], "Co": [[7.58, 5.56, 8.03], [5.08, 1.38, 6.7], [8.05, 5.99, 2.35], [8.54, 7.49, 6.2], [4.43, 6.97, 3.69], [4.5, 2.61, 0.95], [8.64, 1.83, 2.53], [2.57, 5.35, 4.67], [2.71, 0.91, 6.31], [9.96, 5.84, 7.51], [8.35, 2.38, 4.83], [4.3, 4.95, 6.98], [1.75, 2.45, 7.97], [3.63, 0.83, 8.86], [4.68, 0.51, 2.74], [0.07, 0.11, 1.73], [6.14, 2.62, 3.21], [7.58, 1.5, 6.98]], "Fe": [[6.21, 4.5, 1.5], [9.85, 9.67, 9.74], [8.91, 3.95, 1.17], [0.7, 9.26, 3.92], [10.24, 3.94, 3.52], [8.56, 9.64, 7.48], [5.69, 0.36, 0.26], [4.41, 8.57, 9.52], [7.04, 2.51, 0.54], [6.63, 6.55, 0.14], [8.33, 5.24, 5.29], [5.82, 8.38, 1.8], [6.86, 7.92, 8.03], [3.6, 7.17, 6.17], [9.7, 3.31, 6.62], [6.13, 10.11, 8.27], [2.51, 8.91, 7.69], [0.6, 9.76, 6.34], [6.66, 3.79, 6.6], [4.32, 6.13, 0.95], [2.14, 0.63, 2.55], [4.28, 4.49, 2.98], [0.36, 1.45, 4.27], [8.77, 7.89, 0.93], [1.79, 1.87, 0.3], [1.17, 5.95, 9.84], [3.34, 6.36, 8.92], [0.21, 3.8, 9.04], [6.28, 5.19, 4.02], [4.31, 3.26, 5.09], [9.07, 5.77, 9.98], [2.26, 5.76, 2.2], [9.62, 1.9, 0.24], [1.96, 9.62, 0.14], [0.87, 7.92, 1.78], [6.38, 9.3, 5.89], [7.03, 0.13, 3.53], [8.7, 9.76, 5.06], [3.36, 8.65, 2.17], [7.95, 0.01, 1.09], [9.61, 7.06, 3.97], [1.0, 3.96, 1.06], [3.04, 9.33, 4.73], [1.9, 4.88, 7.24], [1.06, 7.36, 5.72], [8.16, 3.3, 8.72], [6.19, 6.55, 5.98], [2.97, 3.99, 9.53], [5.43, 4.44, 9.38], [2.24, 3.07, 2.99], [5.77, 2.21, 8.8], [7.16, 7.69, 4.0], [9.84, 1.34, 8.16], [1.8, 3.16, 5.5]], "P": [[7.87, 0.98, 9.26], [7.89, 3.9, 3.27], [5.22, 9.05, 3.9], [4.36, 9.64, 6.97], [5.38, 6.38, 8.2], [2.13, 7.4, 3.77], [9.04, 7.59, 8.58], [1.48, 7.04, 7.86], [6.85, 8.77, 10.1], [2.58, 7.53, 0.36], [1.44, 0.31, 8.53], [3.63, 0.45, 0.84], [8.89, 9.2, 2.87], [6.33, 1.58, 5.08], [10.21, 5.91, 1.72], [3.8, 2.92, 7.48], [0.39, 5.18, 5.45], [3.3, 1.43, 4.27]]}}, "density": {"method": "The volume that VASP's r²SCAN gave after the learned potential's quench.", "known_error": "Against 31 measured amorphous metals it was 3% high on average, and its root-mean-square error in a change was 9%.", "g_per_cm3": 7.18}}